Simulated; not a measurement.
{"formula": "AlPSe3S", "space_group": "P1", "property": "surface energy and band edges", "of": {"face": "(1 -1 1)", "terminations": ["half a plane of S, with half a plane of Se at 0.11 Å and AlP at 2.26 Å beneath it as cut", "half a plane of Se2S, with Se at 0.16 Å beneath it as cut"]}, "method": {"name": "r²SCAN+rVV10 on a slab", "program": "dft"}, "notes": ["The cut isn't flat, but goes round some atoms.", "The cut breaks 2.0 Al–Se (2.40 Å), 1.0 Al–S (2.28 Å) and 1.0 P–S (2.06 Å) bonds per nm², for the two new faces together.", "The slab's two sides differ, so its energy and stress are their means, and any pair of numbers is in the order of the terminations.", "The slab is bare and stoichiometric. A learned potential (PET-OMat) chose its cut.", "The remaining notes are on the crystal's structure and ground state.", "The gap in r²SCAN+rVV10 is typically 20 to 30% too narrow, by our tests."], "caution": "Some of these results are doubtful; see the notes after them.", "values": {"mean_surface_energy_J_per_m2": null, "ionisation_energy_eV": null, "electron_affinity_eV": null}, "structure": {"cell": {"a": 5.7, "b": 5.774, "c": 6.051, "alpha": 61.62, "beta": 62.75, "gamma": 89.98}, "sites": [["Al", "1a", 0, 0, 0], ["P", "1a", 0.7588, 0.2481, 0.5092], ["Se", "1a", 0.1212, 0.1493, 0.2516], ["Se", "1a", 0.4078, 0.8826, 0.7619], ["Se", "1a", 0.6384, 0.5944, 0.2527], ["S", "1a", 0.8559, 0.345, 0.7494]], "relaxed_in": "r²SCAN+rVV10", "starting_structure": "a calculated one from the Open Quantum Materials Database", "slab": {"atoms": 84, "thickness_A": 21.1, "surface_cell": {"a": 6.12, "b": 16.23, "gamma": 89.9}}}, "ground_state": {"method": "r²SCAN+rVV10", "program": "dft", "energy_above_hull_meV_per_atom": 10, "magnetic_order": "none"}, "notes_on_the_results": {"notes": ["As cut, the slab has an electric field inside, from a polar cut or from charge that passes between its sides, and it wasn't relaxed. Another termination of this face needn't have one. Such a field tilts a slab's levels, and makes its energy depend on its thickness. So its figures are unreliable, and none is given as a value."], "on_the_method": {"known_error": "None applies, since it gives no value."}}, "run_times": {"this_property": ["The learned potential PET-OMat, first guess at the structure, which DFT may not use (6 atoms): 9 s on 4 vCPUs (Intel Xeon).", "The learned potential PET-OMat, screening and relaxations of candidate slabs, 6 runs (at most 128 atoms): from 61 s (1 face) to 2.6 min (12 faces) on 16 vCPUs, summing to 9.4 min.", "r²SCAN+rVV10 single point, 39 runs: from 6 s (12 atoms, 64 k-points) to 4.8 min (84 atoms, 36 k-points, cell with vacuum) on 16 vCPUs, summing to 38 min.", "r²SCAN+rVV10 single point, 7 runs: from 10 s (6 atoms, 96 k-points) to 16 s (12 atoms, 54 k-points) on 4 vCPUs (AMD EPYC), summing to 80 s.", "r²SCAN+rVV10 relaxation in a fixed cell, 6 runs (cell with vacuum): from 26 s (30 atoms, 6 k-points, 8 steps) to 64 s (48 atoms, 4 k-points, 8 steps) on 16 vCPUs (AMD EPYC), summing to 4.3 min.", "r²SCAN+rVV10 single point with band energies, 3 runs (cell with vacuum): from 68 s (42 atoms, 12 k-points, bands at 22 k-points) to 2.2 min (72 atoms, 9 k-points, bands at 20 k-points) on 16 vCPUs (AMD EPYC), summing to 4.7 min.", "r²SCAN+rVV10 single point with band energies, 2 runs (6 atoms, bands at 1 k-point): 8 s (48 k-points) and 10 s (4×4×4 k-mesh) on 4 vCPUs (AMD EPYC).", "HSE06 single point with band energies (6 atoms, 4×4×4 k-mesh, bands at 2 k-points): 15 s on 16 vCPUs (AMD EPYC).", "HSE06 single point, 3 runs (cell with vacuum): from 44 s (30 atoms, 4 k-points) to 87 s (48 atoms, 4 k-points) on 16 vCPUs (AMD EPYC), summing to 3.3 min.", "Together these used 16 vCPU-hours.", "These runs were for 12 cuts of its faces together."]}}